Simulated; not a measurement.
{"formula": "Na2S3", "space_group": "C2/c", "property": "orbital make-up of the electronic states", "method": {"name": "r²SCAN, with Löwdin's projections of the states", "program": "our DFT code", "known_error": "In our tests on 61 crystals, our DFT code and VASP agreed within 0.05 eV on a centre and 1 point on a share nine times in ten, but another choice of orbitals often changes a share by 10 to 60% of itself, and typically moves a centre by 0.1 eV, or by 0.3 for an early metal's d and 0.7 for a metal's p."}, "notes": ["Our DFT code projects the states on free atoms' orbitals, made orthogonal by Löwdin's method, and our own script averages over energy, so counts and shares are approximate.", "A shell's centre is the mean energy of the middle 80% of its filled states, over all its element's atoms, and its marks are the means around their 10% and 90% points. Its count includes its share of the bonds, so a formally empty shell has one too.", "Energies are from the valence-band top, and states are counted down to −17 eV. A shell may have gaps between its marks, so its centre is a mean and needn't be a level. Weight in a distant band can pull a mark far out, and the centre too.", "The shares of the highest filled and the lowest empty state are means over any states that are degenerate with them. Those within 0.3 eV can differ, since a flatter band nearby can outweigh that state.", "The rest of the states lies in shells that aren't named, such as most elements' outer s, or in no orbital, as between the atoms. Most metals' empty p shells aren't projected on, so their neighbours' counts and shares take in part of that weight.", "The remaining notes are on the crystal's structure and ground state.", "The gap in r²SCAN is typically 20 to 30% too narrow, by our tests."], "structure": {"cell": {"a": 10.859, "b": 4.175, "c": 9.75, "beta": 101.06}, "sites": [["Na", "8f", 0.1317, 0.1593, 0.1072], ["S", "4e", 0, 0.674, 0.25], ["S", "8f", 0.1274, 0.383, 0.3843]], "relaxed_in": "r²SCAN", "starting_structure": "a calculated one from the Open Quantum Materials Database"}, "values": {"filled_shells": {"S 3p": {"electrons_per_atom": 4.6, "centre_eV": -3.38, "lower_mark_eV": -7.3, "upper_mark_eV": -1.0}}, "shares_within_0.3_eV_of_the_valence_band_top_percent": {"S 3p": 97, "the rest": 3}, "shares_within_0.3_eV_of_the_conduction_band_bottom_percent": {"S 3p": 76, "the rest": 24}, "shares_of_the_highest_filled_state_percent": {"S 3p": 98, "the rest": 2}, "shares_of_the_lowest_empty_state_percent": {"S 3p": 74, "the rest": 26}}, "ground_state": {"method": "r²SCAN", "program": "our DFT code", "energy_above_hull_meV_per_atom": 7, "magnetic_order": "none"}, "notes_on_the_results": {"notes": ["The remaining notes are on the crystal's structure and ground state.", "An estimate puts this formula's other structure higher. It rests on a stored DFT result in our DFT code's r²SCAN+rVV10, shifted by a fit to the scale of our DFT code's r²SCAN. Only the shift depends on a structure that a learned potential relaxed."]}, "run_times": {"this_property": ["Our DFT code, r²SCAN single point with density of states (10 atoms, 147 k-points, 1,176-point k-mesh for the density of states): 8 s on 16 vCPUs (AMD EPYC)."]}}